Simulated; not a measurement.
{"formula": "FeCO3", "space_group": "R-3c", "property": "the electronic and static permittivities, Born charges and optical vibrations at Γ", "method": {"name": "the dielectric response, starting from the crystal as relaxed in PBE+D3", "program": "our DFT code", "run_in": "PBE+D3", "as_run": ["Our DFT code calculated the response to a field and the vibrations at Γ by perturbation theory in PBE+D3, for the relaxed crystal, in its magnetic order and averaged over that order's domains."], "by_quantity": ["birefringence: PBE+D3, of the electrons alone, at long wavelengths; in size", "refractive index: PBE+D3, of the electrons alone, at long wavelengths"], "in_general": "Perturbation theory gives the electronic permittivity and, except in most magnets, the Born charges. Where it can't take the ground state's functional, another stands in. Harmonic vibrations give the ions' part. Against measurements, r²SCAN's electronic permittivity was typically 5% off (HSE06's 2%), at worst 31% high or 66% low, and the top frequency 3%. Across 120 crystals, r²SCAN's static permittivity was typically 4% off below 20, and 21% above. Our DFT code gives the electrons' response and force constants. A repeat uses VASP. Our own scripts take slopes where runs give only forces or Berry phases, impose symmetry and sum rules, find the modes, and apply Gonze and Lee's formulas.", "caveats": ["In our tests r²SCAN's ε∞ was 7% above measurement in GaAs, but 29% in Cu₂O, whose band edge has d states."]}, "notes": ["Our DFT code calculated the response to a field and the vibrations at Γ by perturbation theory in PBE+D3, for the relaxed crystal, in its magnetic order and averaged over that order's domains."], "caution": "Some of these results are doubtful; see the notes after them.", "structure": {"cell": {"a": 4.694, "c": 15.231}, "sites": [["Fe", "6b", 0, 0, 0], ["C", "6a", 0, 0, 0.25], ["O", "18e", 0.2757, 0, 0.25]], "relaxed_in": "PBE+D3", "starting_structure": "a measured one from the Crystallography Open Database"}, "values": {"electronic_permittivity": 8.62, "static_permittivity": 13.7, "refractive_index": 2.936, "birefringence": 0.039, "lowest_optical_vibration_at_Γ_in_cm⁻¹": 179, "highest_vibration_at_Γ_without_the_longitudinal_shift_in_cm⁻¹": 1351, "highest_vibration_at_Γ_with_the_longitudinal_shift_in_cm⁻¹": 1428}, "notes_on_the_results": {"notes": ["Electronic permittivity ε∞, with the ions held: 8.69 in the plane of a and b and 8.47 along c, with a mean of 8.62. Well below the gap and above the vibrations, the mean gives a refractive index of 2.936, and the birefringence is 0.039, with the lower index for a field along c. In PBE+D3, whose gaps are usually too narrow, the least direct gap is only 0.33 eV, so the index and the figures that follow from it may be too large. In our tests r²SCAN's ε∞ was 7% above measurement in GaAs, but 29% in Cu₂O, whose band edge has d states.", "Born charges in e, as means over directions: Fe +2.49 (principal values +2.20, +2.64 and +2.64), C +2.46 (principal values +0.25, +3.56 and +3.56), O −1.65 (principal values −2.86, −1.42 and −0.67).", "Static permittivity, with the ions free and the cell held: 14.4 in the plane of a and b and 12.3 along c, with a mean of 13.7. Of the 5.09 that the ions add to the mean, 1.84 comes from the vibration at 292 cm⁻¹ (kinetic energy 63% O and 31% Fe), 1.24 from that at 204 cm⁻¹ (60% O and 39% Fe) and 1.04 from that at 180 cm⁻¹ (54% O and 39% Fe). The polar vibrations' mean frequency, weighted by what each adds and taken over inverse squares, is 242 cm⁻¹.", "Optical vibrations at Γ, without the longitudinal shift, run from 179 to 1351 cm⁻¹, and number 27. The lowest one's kinetic energy is 81% Fe and 18% O, and the highest one's 74% C and 26% O. With the field that a long polar wave brings, the highest frequency in any direction is 1428 cm⁻¹."], "on_the_method": {"caveats": ["In PBE+D3, whose gaps are usually too narrow, the least direct gap is only 0.33 eV, so the index and the figures that follow from it may be too large.", "D3's coefficients change steeply with this crystal's size, which may have given it a false cell, energy, modulus or magnetic order."]}}, "run_times": {"this_calculation": ["Our DFT code, PBE+D3 DFPT Γ-point phonons, permittivity and Born charges with their ground state (20 atoms, 200 k-points, 480-point k-mesh for the field's response in a reduced basis, spin-polarised): 17 min on 16 vCPUs (AMD EPYC)."]}}